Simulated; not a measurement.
{"formula": "Ti3Ga2Sn", "space_group": "Cmmm", "property": "magnetic ground state among collinear orders", "method": {"name": "r²SCAN", "program": "dft", "known_error": "On metals with no moment on V to Ni or in an f shell in our tests, it told rightly whether a magnet has a net moment or is an antiferromagnet in 4 of 7, gave moments to 7 of 18 that have no magnetic order, and made weak magnets' moments several times too large. Its competing phases and elements may have used any of our builds. Put on one zero, their energies agreed within 0.13 meV per atom in nine of ten, but about one magnetic run in fifty ended in another state."}, "notes": ["The moments are spins alone, and a site's is that within a sphere whose radius is about 0.4 of its atom's shortest bond.", "A label such as Ti1 counts that element's sites, in the structure's order.", "The values with spin–orbit coupling rest on a further run, with no atom moved and the spins started along c. All the others leave it out."], "caution": "Some of these results are doubtful; see the notes after them.", "structure": {"cell": {"a": 4.05, "b": 12.119, "c": 4.086}, "sites": [["Ti", "2a", 0, 0, 0], ["Ti", "4i", 0, 0.3297, 0], ["Ga", "4j", 0, 0.173, 0.5], ["Sn", "2c", 0.5, 0, 0.5]], "relaxed_in": "r²SCAN", "starting_structure": "a calculated one from the Alexandria database"}, "values": {"magnetic_order": "antiferromagnetic", "kind_of_order_is_decided_in_this_method": false, "net_moment_μB_per_formula_unit": 0.0, "site_moments_μB": {"Ti1": [0.44, -0.44], "Ti2": [0.28, -0.28]}, "with_spin_orbit": {"sizes_of_spin_moments_μB": {"Ti": {"from": 0.32, "to": 0.43}}}, "without_it_on_the_same_k_points": {"sizes_of_spin_moments_μB": {"Ti": {"from": 0.32, "to": 0.43}}}, "list_of_orders": [{"order": "the ground state's order (spins opposed in none of the Ti2–Ti2 pairs at 2.80 Å and all of the Ti1–Ti2 pairs at 2.89 Å)", "energy_meV_per_magnetic_atom": -2.1}, {"order": "spins opposed in all of the Ti2–Ti2 pairs at 2.80 Å and all of the Ti1–Ti2 pairs at 2.89 Å", "energy_meV_per_magnetic_atom": -1.4}, {"order": "no moments", "energy_meV_per_magnetic_atom": 0}]}, "ground_state": {"method": "r²SCAN", "program": "dft", "energy_above_hull_meV_per_atom": 80}, "notes_on_the_results": {"notes": ["By their coarse meshes of k-points, the list's energies can be several meV off.", "The magnetic order is undecided, since the lowest states are too close to rank with confidence. The values are for one of them. Spins are parallel out to 2.80 Å, and opposed in all of the Ti1–Ti2 pairs at 2.89 Å and in all at 4.00 Å. Only some starts reach its moments, and DFT often gives such a metal moments that the real one lacks, so this one's may not be real.", "This is the lowest state found from 16 collinear starts. The list's distances and energies, per Ti, are from rougher runs with fewer k-points, on the structure relaxed from parallel spins. With the two compared states relaxed and with the full k-points, this state lies 1.9 meV per Ti below the state without moments."]}}